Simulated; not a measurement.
{"formula": "Cs2HgPuBr6", "space_group": "Pmmn", "property": "altermagnetism and spin splitting", "method": {"name": "r²SCAN+U (U = 1 eV on Pu)", "program": "dft", "known_error": "Its classing of a given order agreed with a second analysis for all 137 antiferromagnets in our tests, so it is as sure as the calculated order and structure."}, "notes": ["The values leave out spin–orbit coupling.", "The remaining notes are on the crystal's structure and ground state.", "The moments on plutonium are the spins alone, without the orbital moment, which opposes the spin and is usually as large or larger. The real moments on plutonium, and their order, may be quite different, or they may vanish. With five 5f electrons plutonium's real moment is about 1 μB at most, and with six it is zero, so a larger spin here doesn't mean a larger real moment.", "r²SCAN+U can choose the wrong magnetic order, or give one to a crystal that really has none."], "caution": "The crystal's structure or ground state is in some doubt; see the notes after the results.", "values": {"is_altermagnet": false, "largest_spin_moment_within_a_sphere_μB": 4.11}, "structure": {"origin_choice": 2, "cell": {"a": 7.917, "b": 11.912, "c": 9.968}, "sites": [["Cs", "4e", 0.25, 0.0231, 0.1853], ["Hg", "2a", 0.25, 0.25, 0.6679], ["Pu", "2b", 0.25, 0.75, 0.8196], ["Br", "4e", 0.25, 0.5166, 0.821], ["Br", "4f", 0.0065, 0.25, 0.3675], ["Br", "4f", 0.5026, 0.25, 0.9824]], "relaxed_in": "r²SCAN+U (U = 1 eV on Pu)", "starting_structure": "a calculated one from the Alexandria database"}, "ground_state": {"method": "r²SCAN+U", "program": "dft", "energy_above_hull_meV_per_atom": 129, "magnetic_order": "antiferromagnetic"}, "notes_on_the_results": {"notes": ["In the calculated order, spins are parallel out to 8.00 Å, and opposed in all of the Pu–Pu pairs at 9.58 Å and in all at 9.97 Å. The real crystal's pattern can be another.", "It isn't an altermagnet, since a translation takes one spin's atoms to the other's, which makes the two spins' bands the same at every k-point. None of the orders that were searched is one.", "The remaining notes are on the crystal's structure and ground state.", "The ground state's band edges weren't searched for again with spin–orbit coupling, so its gap with that may be too wide."]}}